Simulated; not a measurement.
{"formula": "V3Ni12Al", "space_group": "P4/mmm", "property": "electric field gradients and quadrupole couplings", "method": {"name": "r²SCAN", "program": "our DFT code", "known_error": "In our tests on 74 crystals, none a known magnet or with a U, 83 quadrupole couplings lay typically 10% from the measured ones, but small ones can be far off, and in four salts with nearly degenerate d orbitals Fe's Mössbauer splittings were mostly 1.6 to 3 times too large."}, "notes": ["The gradients are for atoms at rest. Vzz is the tensor's principal value of largest size. A coupling is the size of eQVzz/h, for the isotope's tabulated quadrupole moment Q (Stone, IAEA, INDC(NDS)-0833, 2021). A site's number counts its element's sites in the structure's order.", "The gradients are those of the magnetic state, whose order, uneven filling of the orbitals or slight distortion can give a site a gradient or an asymmetry that the structure's symmetry forbids. Where it makes a site's atoms differ, the largest is given. An NQR line leaves out the hyperfine field of that order, which would split it.", "The remaining notes are on the crystal's structure and ground state.", "r²SCAN can give a metal moments that are too large, or that the real one lacks, and can choose the wrong order."], "caution": "Some of these results are doubtful; see the notes after them.", "structure": {"cell": {"a": 3.522, "c": 14.097}, "sites": [["V", "1a", 0, 0, 0], ["V", "2g", 0, 0, 0.2526], ["Ni", "1c", 0.5, 0.5, 0], ["Ni", "1d", 0.5, 0.5, 0.5], ["Ni", "2h", 0.5, 0.5, 0.2495], ["Ni", "4i", 0, 0.5, 0.1259], ["Ni", "4i", 0, 0.5, 0.3728], ["Al", "1b", 0, 0, 0.5]], "relaxed_in": "r²SCAN", "starting_structure": "a calculated one from the Alexandria database"}, "values": {"sites": {"V1": {"Vzz_1e21_V_per_m2": -0.38, "asymmetry": 0.0, "isotope": "51V", "quadrupole_coupling_size_MHz": 0.476, "highest_NQR_line_MHz": 0.102}, "V2": {"Vzz_1e21_V_per_m2": 0.91, "asymmetry": 0.0, "isotope": "51V", "quadrupole_coupling_size_MHz": 1.15, "highest_NQR_line_MHz": 0.246}, "Ni1": {"Vzz_1e21_V_per_m2": -3.78, "asymmetry": 0.0, "isotope": "61Ni", "quadrupole_coupling_size_MHz": 14.8, "highest_NQR_line_MHz": 7.41}, "Ni2": {"Vzz_1e21_V_per_m2": -2.85, "asymmetry": 0.0, "isotope": "61Ni", "quadrupole_coupling_size_MHz": 11.2, "highest_NQR_line_MHz": 5.58}, "Ni3": {"Vzz_1e21_V_per_m2": -3.52, "asymmetry": 0.0, "isotope": "61Ni", "quadrupole_coupling_size_MHz": 13.8, "highest_NQR_line_MHz": 6.89}, "Ni4": {"Vzz_1e21_V_per_m2": -3.47, "asymmetry": 0.0, "isotope": "61Ni", "quadrupole_coupling_size_MHz": 13.6, "highest_NQR_line_MHz": 6.8}, "Ni5": {"Vzz_1e21_V_per_m2": -3.57, "asymmetry": 0.26, "isotope": "61Ni", "quadrupole_coupling_size_MHz": 14.0, "highest_NQR_line_MHz": 7.06}, "Al": {"Vzz_1e21_V_per_m2": 0.08, "asymmetry": 0.0, "Vzz_axis": "along c", "isotope": "27Al", "quadrupole_coupling_size_MHz": 0.279, "highest_NQR_line_MHz": 0.084}}}, "ground_state": {"method": "r²SCAN", "program": "our DFT code", "energy_above_hull_meV_per_atom": 35, "magnetic_order": "antiferromagnetic"}, "notes_on_the_results": {"notes": ["At Al, a coarser mesh of k-points changes the gradient by 8%.", "By Löwdin's projections, Al's p orbital along the axis of Vzz holds 0.91 electrons, and the two across it 0.86 each on average. These counts move charge from anions to cations, so they compare only between sites with like neighbours, and to about 0.03 electron. In our tests an imbalance of under 0.2 electron followed the gradient poorly.", "The gradient at Ni1, Ni2, Ni3, Ni4 and Ni5 is less sure than the known error says. In our repeats of gradients over 0.3 × 10²¹ V/m² that passed our other checks, our DFT code's and VASP's sizes differed by over a quarter at 17 of 48 sites of Ni and 12 of 44 of Ir, against 4% of all others.", "At V1, V2, Ni1, Ni2, Ni3, Ni4 and Ni5, a coarser mesh of k-points may change the gradient by up to a quarter, or by 0.04 × 10²¹ V/m² where it is small."]}, "run_times": {"this_property": ["Our DFT code, r²SCAN single point with electric field gradients, 2 runs (32 atoms, spin-polarised): 1.8 min (144 k-points) and 1.8 min (288 k-points) on 16 vCPUs (Intel Xeon).", "Our DFT code, r²SCAN single point (32 atoms, 675 k-points, spin-polarised): 6.8 min on 16 vCPUs (Intel Xeon).", "Together these used 2.8 vCPU-hours."]}}